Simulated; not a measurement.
{"property": "binding of a point defect to a dislocation", "host": "AlP", "host_structure": "zinc-blende", "dislocation": "30° Shockley partial", "burgers_vector": "1/6⟨112⟩, 2.24 Å long", "line": "⟨110⟩", "glide_plane": "{111}", "core": "P core", "form": "glide set, with its core atoms paired along the line", "defect": "Fe in place of Al", "series": ["Substitutes for Al, and its vacancy, at the 30° Shockley partial (P core) in AlP, by defect", "Fe in place of Al at the dislocations of AlP, by dislocation"], "definition": "The defect's energy in the perfect crystal less that at its best place found at the core, each over the same cell without it, so that a positive value means attraction. The defect is defined by the atoms added and removed, and may take any shape. The main value has the Fermi level at the middle of each method's own gap, and on each side the charge that HSE06 makes stable there, among those found. The cores' own bands keep their filling.", "cell": "A periodic cell of 576 atoms, 15.5 Å long along the line, has two straight dislocations of opposite sign, joined by a ribbon of intrinsic stacking fault. Each lies 19 Å from the nearest other, and the cell was strained to cancel its mean stress, except along the line. The two cores are chemically unlike, and can carry opposite charges, which shifts each one's electrostatic potential. One dislocation takes the defect.", "method": "Plane-wave PAW DFT in our DFT code, at 0 K, with no vibrations or spin–orbit coupling. Every run has a cutoff of 330 eV (the middle of its fade, and below the program's default for many elements) and Gaussian smearing of 0.01 eV. r²SCAN relaxed the structures, at its own lattice. The values in HSE06 and a dielectric-dependent r²SCAN hybrid (13.6% exact exchange, which is 1/ε∞ in r²SCAN) are single points on those. Each supercell's energy follows our DFT code's search for lower electronic states, magnetic ones included. The reference is a perfect supercell of 576 atoms with the same length along the line. Forces are under 0.02 eV/Å, at the k-point (¼, ¼, ¼). Charged cells have Kumagai and Oba's correction, with r²SCAN's static permittivity (a mean of 9.5), and the two cells are aligned by the potential at the atoms farthest from the cores. A charge counts only where our own test finds its carriers bound to the defect, and not spread through the cell or along a core. A carrier that only a hybrid's own relaxation would trap is missed.", "search": "At the core the learned potential PET-OMat made 67 relaxations, from unlike sites and from random leaps. At each charge of the main search another learned potential relaxed 47 starts. DFT relaxed 14 structures: the lowest of those and some sites picked for their strain or bonding, and at other charges its own lowest and some with a bond opened. The perfect crystal was searched likewise, with 3 in DFT.", "known_errors": "This kind of calculation missed its small check against measurements. In Si, r²SCAN binds neutral O 44% and neutral B 90% more strongly than measured, and neutral Au 53% more weakly, though measurements average over sites. A weaker check of sites, mostly against images of nitride alloys, passed with 9 of 10: in eight cases in GaN, AlN and diamond (four from one experiment) r²SCAN puts the solute on the observed side of the core, as its size alone would, and in GaN it picks the dislocation that gathers more Al, but not the one that gathers more Mg. Binding energies in other hosts, and the charge levels, are unchecked. In 15 repeats, a cell with 1.8 times the atoms changed r²SCAN's binding by 0.025 eV (3%) on average, and by up to 0.08 eV (20%) for a charged dopant in GaAs. In 5, a longer line changed it by 0.016 eV (1%) on average. In 29 random cases, two searches from different seeds, one twice as wide and neither with exchanges of atoms, gave main values within 0.05 eV in 25. For a vacancy and an interstitial in SiC they differed by 0.6 and 0.7 eV (19 and 66%). In 6 cases the energy at some charge differed by over 0.1 eV, so the other charges and the levels are less sure. On 67 bindings in 14 semiconductors, r²SCAN in VASP differed by 0.024 eV (2%) on average, and at most by 0.18 eV (43%), for Cu in InP. That leaves out five in which VASP ended in another spin state, and those in which it gave no value. In 58 tests of r²SCAN, PBEsol and RPBE on small cells, these settings gave forces within 0.5% of those at 600 eV with the default cores.", "doubts": ["A charged defect's binding here includes the electrostatic potential of a charged line, which depends on the distance to the other core, and in a real crystal on its screening.", "Some of these results are doubtful; see the notes after them."], "charge": {"at_the_core": -1, "in_the_perfect_crystal": 0}, "binding_energy_eV": {"r²SCAN": 0.41, "HSE06": 0.61, "dielectric-dependent r²SCAN hybrid": 0.52}, "agreement": "All find attraction. They span 0.20 eV, or 39% of their mean size.", "by_charge": {"+1": {"r²SCAN at the core": "changes the other dislocation's bonds, probably by passing carriers to it", "r²SCAN in the perfect crystal": "4 P at 2.34–2.35 Å, 4.0 μB"}, "0": {"r²SCAN at the core": "4 P at 2.31–2.34 Å, 5.0 μB", "r²SCAN in the perfect crystal": "4 P at 2.35 Å, 5.0 μB", "binding_eV": {"r²SCAN": 0.04, "HSE06": 0.03}}, "−1": {"r²SCAN at the core": "4 P at 2.39–2.41 Å, 4.0 μB", "r²SCAN in the perfect crystal": "4 P at 2.36 Å, 4.0 μB", "binding_eV": {"r²SCAN": 0.66, "HSE06": 0.64}}, "−2": {"r²SCAN at the core": "4 P at 2.28–2.41 Å, 3.0 μB, but not stable while the clean core is neutral, so the core itself may hold these carriers", "r²SCAN in the perfect crystal": "not calculated"}}, "charge_levels": {"about": "Transitions between the charges that count, in eV above the perfect crystal's valence edge, so with no shallow, hydrogen-like ones. HSE06 has only the charges that r²SCAN makes stable, or nearly so, in or near its gap, at the core or in the crystal. The core's are given only within the window in which the clean core stays neutral, as judged by the clean array's bands and by opening a bond to trap two carriers.", "r²SCAN": {"crystal's_gap": 1.92, "in_the_perfect_crystal": {"0/−1": 1.22}, "window": [1.04, 1.38], "at_the_core": "none found", "binding_eV_with_the_Fermi_level_at_the_window's_ends": [0.49, 0.66]}, "HSE06": {"crystal's_gap": 2.28, "in_the_perfect_crystal": {"0/−1": 1.17}, "window": [1.08, 1.72], "at_the_core": "none found", "binding_eV_with_the_Fermi_level_at_the_window's_ends": [0.55, 0.64]}}, "by_place": {"about": "r²SCAN's binding at each unlike place that it relaxed, with the charge 0 there and in the perfect crystal. It leaves out 3 where the defect didn't hold that charge or the other dislocation changed, which may be lower.", "columns": ["x from the core's middle (Å)", "y", "the clean site's volume (% over the crystal's)", "nearest atoms", "binding (eV)"], "rows": [[0.9, -6.2, -2.7, "4 P at 2.31–2.34 Å", 0.04], [-8.6, 9.8, 0.1, "4 P at 2.35–2.36 Å", 0.0, "between the dislocations"]]}, "structures_in_r²SCAN": {"about": "Of the main states. Atoms are given in Å from the guest, with z along the line, and at the core y normal to {111}. The crystal's nearest neighbours are 2.37 Å apart. A Löwdin charge depends on its basis, and suits only a comparison of the two places.", "clean_core": {"period_ang": 7.75, "in_7.75_ang_of_line": {"rings_of_3_4_5_or_7_atoms": {"5": 3}, "atoms_without_their_four_usual_neighbours": {"P bonded to 3 Al and 1 P": 2}}, "shortest_and_longest_bonds_ang": {"Al–P": [2.32, 2.46], "P–P": [2.28, 2.28]}, "least_and_greatest_bond_angle_deg": [90, 125]}, "at_the_core": {"ang_from_the_core's_middle": 1.7, "side": "level with its middle", "clean_site's_Voronoi_volume_percent_over_the_crystal's": 8.7, "clean_site's_neighbours": {"P": 4}, "electron's_potential_energy_at_the_clean_site_over_the_far_atoms'_eV": -0.55, "nearest_atoms": "4 P at 2.39–2.41 Å", "ang_off_its_site": 0.07, "host_atoms_that_moved_over_0.3_bonds": 0, "Lowdin_charge_e": 1.0, "moment_added_to_the_cell_muB": 4.0, "guest's_Hirshfeld_moment_muB": 3.36, "charge_correction_eV": 0.08, "atoms": ["Fe 0.00 0.00 0.00", "P 1.32 -0.86 1.79", "P -0.21 2.30 -0.60", "P -1.93 -0.93 1.07", "P 1.12 -0.76 -2.00", "Al -1.36 3.07 1.28", "Al 0.19 -0.03 3.65", "Al 2.03 3.12 -0.46", "Al -1.96 -3.22 0.38", "Al 1.32 -3.11 -1.89", "Al 3.47 -0.01 1.73", "Al 3.35 0.00 -2.13", "P -1.94 -0.98 3.36", "Al 1.39 -3.19 2.00", "P -0.15 2.31 3.29", "Al 0.21 0.00 -4.05", "Al -4.02 0.01 0.69", "Al -1.34 3.10 -2.57"]}, "in_the_perfect_crystal": {"nearest_atoms": "4 P at 2.35 Å", "ang_off_its_site": 0.0, "host_atoms_that_moved_over_0.3_bonds": 0, "Lowdin_charge_e": 1.16, "moment_added_to_the_cell_muB": 5.0, "guest's_Hirshfeld_moment_muB": 3.69, "relaxation_volume_from_the_cell's_pressure_ang3": -1.2, "atoms": ["Fe 0.00 0.00 0.00", "P 1.11 -0.78 -1.92", "P 0.00 2.35 0.00", "P 1.11 -0.78 1.92", "P -2.22 -0.78 0.00", "Al 3.35 0.00 1.93", "Al 3.35 0.00 -1.93", "Al 2.23 3.16 0.00", "Al 0.00 0.00 3.87", "Al 1.11 -3.16 -1.93", "Al -3.35 0.00 1.93", "Al 0.00 0.00 -3.87", "Al -2.23 -3.16 0.00", "Al 1.11 -3.16 1.93", "Al -1.12 3.16 1.93", "Al -1.12 3.16 -1.93", "Al -3.35 0.00 -1.94"]}}, "notes_on_the_results": {"doubts": ["In r²SCAN the clean cell would itself take up charge at that Fermi level, so the neutral line isn't the true reference there."]}, "run_times": ["r²SCAN relaxation of the host alone in the dipole's cell, with a search for lower electronic states, in our DFT code (576 atoms): 26 s on one H100.", "a search of a defect's sites and shapes, with the learned potential PET-OMat, 2 runs (576 atoms): 216 to 238 s each on 16 vCPUs (AMD EPYC 9755).", "r²SCAN relaxation of the defect in the dipole's cell, with a search for lower electronic states, in our DFT code, 14 runs (576 atoms): 77 to 156 s each on one H100.", "relaxations with a learned potential, and not DFT, 7 runs (576 atoms): 2 to 7 s each on one shared H100.", "HSE06 single point of the defect in the dipole's cell, with a search for lower electronic states, in our DFT code, 3 runs (576 atoms): 214 to 327 s each on one H100.", "HSE06 single point of the host alone in the dipole's cell, with a search for lower electronic states, in our DFT code (576 atoms): 45 s on one H100.", "r²SCAN relaxation of carriers that the clean core traps, in the dipole's cell, with a search for lower electronic states, in our DFT code, 2 runs (576 atoms): 28 to 35 s each on one H100.", "HSE06 single point of carriers that the clean core traps, in the dipole's cell, with a search for lower electronic states, in our DFT code (576 atoms): 48 s on one H100.", "dielectric-dependent r²SCAN hybrid single point of the defect in the dipole's cell, with a search for lower electronic states, in our DFT code (576 atoms): 304 s on one H100.", "dielectric-dependent r²SCAN hybrid single point of the host alone in the dipole's cell, with a search for lower electronic states, in our DFT code (576 atoms): 65 s on one H100.", "r²SCAN relaxation of the host alone in the perfect supercell, with a search for lower electronic states, in our DFT code (576 atoms): 24 s on one H100.", "r²SCAN relaxation of the defect in the perfect supercell, with a search for lower electronic states, in our DFT code, 3 runs (576 atoms): 61 to 112 s each on one H100.", "HSE06 single point of the defect in the perfect supercell, with a search for lower electronic states, in our DFT code, 3 runs (576 atoms): 234 to 392 s each on one H100.", "HSE06 single point of the host alone in the perfect supercell, with a search for lower electronic states, in our DFT code (576 atoms): 44 s on one H100.", "dielectric-dependent r²SCAN hybrid single point of the defect in the perfect supercell, with a search for lower electronic states, in our DFT code (576 atoms): 278 s on one H100.", "dielectric-dependent r²SCAN hybrid single point of the host alone in the perfect supercell, with a search for lower electronic states, in our DFT code (576 atoms): 68 s on one H100."]}